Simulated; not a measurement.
{"material": "Ag(001) on B-ended W₂B(001) (CuAl₂ structure)", "family": "metal films on borides", "design": {"metal": "Ag(001)", "substrate": "W2B(001):B"}, "interface": "Ag(001) on B-ended W₂B(001) (CuAl₂ structure)", "metal_structure": "fcc", "model": "A clean film on a clean face, at 0 K. It is strained to a common cell with at least six of its atoms to a layer, and never to a smaller one or a multiple of that, even where the two lattices match, so it usually meets the face at many different sites. The work of adhesion is the work to part them, or twice the metal's surface energy if that is less. The contact angle follows from it by the Young–Dupré equation.", "method": "r²SCAN+rVV10 with PAW at 450 eV, in the DFT code. The learned potential PET-MAD searched for the face's reconstruction and the film's placing, and DFT relaxed the lowest that it found, with the ceramic's lower half held and the film's outer layers rigid. There is no dipole correction. Each material's crystal and surface energy, and an insulator's band edges, were calculated once beforehand, and aren't among this design's timed runs.", "check_against_measurements": {"summary": "The work of adhesion was compared with published wetting, mostly read at second hand (Samsonov 1973, Passerone 2006 and 2007, and others). Nearly all is of liquid drops, whose works were divided by 0.78, the median ratio of the liquids' measured tensions to the calculated surface energies. On 18 pairs, changes were 1.21 J/m² off, against 1.36 for predicting none. All 18 were calculated to wet fully, though 13 were measured at over 90°, perhaps on oxidised faces. Each value is then twice the metal's surface energy, whatever the substrate. With one disputed pair, Cu on TiB₂, the method is no better than predicting no change. The height is unchecked. Those pairs are all on TiB₂, ZrB₂ and HfB₂, so the other borides are unchecked, as are films of Sb, Bi and compounds.", "properties": {"work of adhesion": {"bar": "missed, with an error in a change of 1.21 J/m² where at most 0.45 was allowed, and 55% of signs right where 80% were needed", "least_change_taken_as_resolved": "1.3 J/m²"}}}, "warnings": ["This face's ending names its highest atoms, or an ionic crystal's highest cation, which needn't make up its whole outer plane."], "caution": "Some of these results are doubtful; see the notes after them.", "work_of_adhesion_J_per_m2": 2.4, "work_to_part_J_per_m2": 2.4, "work_to_part_before_sides_relax_J_per_m2": 2.63, "work_to_part_by_PET_MAD_J_per_m2": 1.88, "given_back_as_sides_relax_J_per_m2": {"film": 0.15, "ceramic": 0.08}, "contact_angle_degrees": 31, "metal_surface_energy_J_per_m2": 1.29, "ceramic_surface_energy_mean_of_both_faces_J_per_m2": 3.58, "first_layer_above_highest_ceramic_atom_angstrom": 1.69, "first_layer_to_nearest_ceramic_atom": {"Ag–W": {"least_angstrom": 2.75, "mean_angstrom": 2.87, "film_atoms": 15, "film_atoms_near_the_least": 15, "near_means_within_angstrom": 0.35}, "Ag–B": {"least_angstrom": 2.24, "mean_angstrom": 2.49, "film_atoms": 15, "film_atoms_near_the_least": 12, "near_means_within_angstrom": 0.35}}, "in_the_top_angstrom_of_a_cell_of_the_bare_face": "2 B and 4 W", "area_angstrom2": 123.2, "film_principal_strains": [0.061, -0.0675], "angle_as_laid_between_film_shortest_in_plane_bond_and_face_shortest_repeat_degrees": 14.0, "k_mesh": [3, 3, 1], "crystals": ["W₂B is indexed in I4/mcm, with a = 5.551 Å, c = 4.748 Å, as DFT relaxed it. It started from the Crystallography Open Database's entry 1511333, which PET-MAD relaxed first."], "structure_relaxed_by_PET_MAD": {"cell_angstrom": [[-11.102, 0.0, 0.0], [-5.551, -11.102, 0.0], [0.0, 0.0, 27.008]], "elements": ["W", "W", "W", "W", "W", "W", "W", "W", "W", "W", "W", "W", "W", "W", "W", "W", "B", "B", "B", "B", "B", "B", "B", "B", "W", "W", "W", "W", "W", "W", "W", "W", "W", "W", "W", "W", "W", "W", "W", "W", "B", "B", "B", "B", "B", "B", "B", "B", "W", "W", "W", "W", "W", "W", "W", "W", "W", "W", "W", "W", "W", "W", "W", "W", "B", "B", "B", "B", "B", "B", "B", "B", "W", "W", "W", "W", "W", "W", "W", "W", "W", "W", "W", "W", "W", "W", "W", "W", "B", "B", "B", "B", "B", "B", "B", "B", "Ag", "Ag", "Ag", "Ag", "Ag", "Ag", "Ag", "Ag", "Ag", "Ag", "Ag", "Ag", "Ag", "Ag", "Ag", "Ag", "Ag", "Ag", "Ag", "Ag", "Ag", "Ag", "Ag", "Ag", "Ag", "Ag", "Ag", "Ag", "Ag", "Ag", "Ag", "Ag", "Ag", "Ag", "Ag", "Ag", "Ag", "Ag", "Ag", "Ag", "Ag", "Ag", "Ag", "Ag", "Ag", "Ag", "Ag", "Ag", "Ag", "Ag", "Ag", "Ag", "Ag", "Ag", "Ag", "Ag", "Ag", "Ag", "Ag", "Ag"], "positions_angstrom": [[-6.58, -3.646, 5.502], [-12.13, -3.646, 5.502], [-6.58, -9.197, 5.502], [-12.13, -9.197, 5.502], [-10.066, -1.9, 5.5], [-4.515, -1.9, 5.5], [-10.066, -7.45, 5.5], [-4.515, -7.45, 5.5], [-9.2, -4.514, 5.5], [-3.649, -4.514, 5.5], [-9.2, -10.065, 5.5], [-14.75, -10.065, 5.5], [-7.458, -1.028, 5.502], [-1.908, -1.028, 5.502], [-7.458, -6.579, 5.502], [-13.009, -6.579, 5.502], [-8.325, -2.774, 6.728], [-2.774, -2.774, 6.728], [-8.325, -8.325, 6.728], [-13.876, -8.325, 6.728], [-11.101, -5.549, 6.361], [-5.55, -5.549, 6.361], [-11.101, -11.1, 6.361], [-5.55, -11.1, 6.361], [-9.303, -0.936, 7.799], [-3.752, -0.936, 7.799], [-9.303, -6.487, 7.799], [-3.752, -6.487, 7.799], [-7.346, -4.613, 7.797], [-12.897, -4.613, 7.797], [-7.346, -10.164, 7.797], [-12.897, -10.164, 7.797], [-6.488, -1.797, 7.798], [-0.937, -1.797, 7.798], [-6.488, -7.348, 7.798], [-12.038, -7.348, 7.798], [-10.165, -3.754, 7.798], [-4.614, -3.754, 7.798], [-10.165, -9.305, 7.798], [-15.716, -9.305, 7.798], [-11.102, -5.551, 9.002], [-5.551, -5.551, 9.002], [-5.551, 0.0, 9.002], [0.0, 0.0, 9.002], [-8.326, -2.775, 9.002], [-2.775, -2.775, 9.002], [-8.326, -8.326, 9.002], [-13.877, -8.326, 9.002], [-6.499, -3.719, 10.226], [-12.048, -3.714, 10.192], [-6.508, -9.266, 10.2], [-12.049, -9.268, 10.215], [-10.145, -1.838, 10.199], [-4.605, -1.834, 10.221], [-10.154, -7.381, 10.215], [-4.612, -7.383, 10.191], [-9.26, -4.602, 10.211], [-3.724, -4.598, 10.208], [-9.272, -10.148, 10.212], [-14.808, -10.159, 10.192], [-7.373, -0.953, 10.224], [-1.841, -0.944, 10.2], [-7.388, -6.495, 10.215], [-12.933, -6.492, 10.2], [-8.311, -2.778, 11.432], [-2.783, -2.776, 11.414], [-8.332, -8.323, 11.424], [-13.877, -8.326, 11.392], [-11.088, -5.552, 11.407], [-5.559, -5.546, 11.424], [-5.549, 0.001, 11.426], [-11.101, -0.004, 11.375], [-9.239, -0.908, 12.527], [-3.707, -0.945, 12.575], [-9.267, -6.487, 12.593], [-3.715, -6.482, 12.525], [-7.39, -4.618, 12.596], [-12.943, -4.633, 12.51], [-7.407, -10.186, 12.538], [-12.936, -10.139, 12.583], [-6.472, -1.838, 12.599], [-0.904, -1.86, 12.502], [-6.507, -7.385, 12.562], [-12.053, -7.381, 12.568], [-10.149, -3.714, 12.55], [-4.606, -3.721, 12.606], [-10.176, -9.249, 12.559], [-15.753, -9.245, 12.488], [-11.114, -5.548, 13.361], [-5.547, -5.564, 13.382], [-11.094, -11.086, 13.379], [-5.551, -11.105, 13.339], [-8.328, -2.752, 13.377], [-2.728, -2.79, 13.346], [-8.334, -8.35, 13.377], [-13.921, -8.317, 13.307], [-23.086, -14.638, 15.103], [-20.707, -13.335, 15.201], [-18.231, -12.087, 15.052], [-15.451, -12.872, 15.102], [-23.66, -11.531, 15.192], [-24.249, -17.774, 15.148], [-21.478, -18.514, 14.981], [-19.976, -16.136, 15.035], [-17.397, -14.916, 14.967], [-25.763, -15.545, 15.142], [-20.704, -10.411, 15.142], [-23.461, -20.466, 15.186], [-20.621, -21.287, 14.996], [-18.643, -19.292, 15.376], [-27.058, -18.606, 15.086], [-24.608, -13.232, 17.27], [-22.016, -12.373, 17.394], [-19.406, -11.487, 17.428], [-16.675, -11.031, 17.283], [-14.036, -10.204, 17.459], [-26.395, -17.032, 17.393], [-23.844, -16.122, 17.385], [-21.269, -15.372, 17.354], [-18.798, -14.262, 17.238], [-16.091, -14.129, 17.412], [-28.088, -20.502, 17.265], [-25.488, -19.744, 17.279], [-22.892, -18.989, 17.429], [-20.282, -18.274, 17.436], [-17.94, -16.984, 16.956], [-22.845, -14.25, 19.47], [-20.254, -13.51, 19.47], [-17.664, -12.77, 19.47], [-15.074, -12.03, 19.47], [-23.585, -11.29, 19.47], [-24.695, -17.951, 19.47], [-22.105, -17.211, 19.47], [-19.514, -16.471, 19.47], [-16.924, -15.731, 19.47], [-25.435, -14.99, 19.47], [-20.994, -10.55, 19.47], [-23.955, -20.911, 19.47], [-21.365, -20.171, 19.47], [-18.774, -19.431, 19.47], [-27.285, -18.691, 19.47], [-24.51, -13.14, 21.508], [-21.92, -12.4, 21.508], [-19.329, -11.66, 21.508], [-16.739, -10.92, 21.508], [-14.148, -10.18, 21.508], [-26.36, -16.841, 21.508], [-23.77, -16.101, 21.508], [-21.18, -15.36, 21.508], [-18.589, -14.62, 21.508], [-15.999, -13.88, 21.508], [-28.211, -20.541, 21.508], [-25.62, -19.801, 21.508], [-23.03, -19.061, 21.508], [-20.439, -18.321, 21.508], [-17.849, -17.581, 21.508]]}, "structure_relaxed_by_DFT": {"cell_angstrom": [[-11.102, 0.0, 0.0], [-5.551, -11.102, 0.0], [0.0, 0.0, 27.008]], "elements": ["W", "W", "W", "W", "W", "W", "W", "W", "W", "W", "W", "W", "W", "W", "W", "W", "B", "B", "B", "B", "B", "B", "B", "B", "W", "W", "W", "W", "W", "W", "W", "W", "W", "W", "W", "W", "W", "W", "W", "W", "B", "B", "B", "B", "B", "B", "B", "B", "W", "W", "W", "W", "W", "W", "W", "W", "W", "W", "W", "W", "W", "W", "W", "W", "B", "B", "B", "B", "B", "B", "B", "B", "W", "W", "W", "W", "W", "W", "W", "W", "W", "W", "W", "W", "W", "W", "W", "W", "B", "B", "B", "B", "B", "B", "B", "B", "Ag", "Ag", "Ag", "Ag", "Ag", "Ag", "Ag", "Ag", "Ag", "Ag", "Ag", "Ag", "Ag", "Ag", "Ag", "Ag", "Ag", "Ag", "Ag", "Ag", "Ag", "Ag", "Ag", "Ag", "Ag", "Ag", "Ag", "Ag", "Ag", "Ag", "Ag", "Ag", "Ag", "Ag", "Ag", "Ag", "Ag", "Ag", "Ag", "Ag", "Ag", "Ag", "Ag", "Ag", "Ag", "Ag", "Ag", "Ag", "Ag", "Ag", "Ag", "Ag", "Ag", "Ag", "Ag", "Ag", "Ag", "Ag", "Ag", "Ag"], "positions_angstrom": [[-6.58, -3.646, 5.502], [-12.13, -3.646, 5.502], [-6.58, -9.197, 5.502], [-12.13, -9.197, 5.502], [-10.066, -1.9, 5.5], [-4.515, -1.9, 5.5], [-10.066, -7.45, 5.5], [-4.515, -7.45, 5.5], [-9.2, -4.514, 5.5], [-3.649, -4.514, 5.5], [-9.2, -10.065, 5.5], [-14.75, -10.065, 5.5], [-7.458, -1.028, 5.502], [-1.908, -1.028, 5.502], [-7.458, -6.579, 5.502], [-13.009, -6.579, 5.502], [-8.325, -2.774, 6.728], [-2.774, -2.774, 6.728], [-8.325, -8.325, 6.728], [-13.876, -8.325, 6.728], [-11.101, -5.549, 6.361], [-5.55, -5.549, 6.361], [-11.101, -11.1, 6.361], [-5.55, -11.1, 6.361], [-9.303, -0.936, 7.799], [-3.752, -0.936, 7.799], [-9.303, -6.487, 7.799], [-3.752, -6.487, 7.799], [-7.346, -4.613, 7.797], [-12.897, -4.613, 7.797], [-7.346, -10.164, 7.797], [-12.897, -10.164, 7.797], [-6.488, -1.797, 7.798], [-0.937, -1.797, 7.798], [-6.488, -7.348, 7.798], [-12.038, -7.348, 7.798], [-10.165, -3.754, 7.798], [-4.614, -3.754, 7.798], [-10.165, -9.305, 7.798], [-15.716, -9.305, 7.798], [-11.102, -5.551, 9.002], [-5.551, -5.551, 9.002], [-5.551, 0.0, 9.002], [0.0, 0.0, 9.002], [-8.326, -2.775, 9.002], [-2.775, -2.775, 9.002], [-8.326, -8.326, 9.002], [-13.877, -8.326, 9.002], [-6.5, -3.729, 10.206], [-12.054, -3.727, 10.172], [-6.507, -9.278, 10.179], [-12.052, -9.282, 10.198], [-10.141, -1.834, 10.178], [-4.599, -1.823, 10.204], [-10.148, -7.374, 10.196], [-4.605, -7.375, 10.17], [-9.269, -4.598, 10.194], [-3.732, -4.593, 10.191], [-9.283, -10.144, 10.194], [-14.813, -10.156, 10.168], [-7.364, -0.963, 10.203], [-1.837, -0.954, 10.176], [-7.379, -6.504, 10.193], [-12.924, -6.507, 10.182], [-8.308, -2.787, 11.402], [-2.784, -2.779, 11.387], [-8.33, -8.321, 11.386], [-13.875, -8.33, 11.368], [-11.087, -5.553, 11.374], [-5.559, -5.553, 11.383], [-5.547, 0.0, 11.408], [-11.102, -0.009, 11.336], [-9.244, -0.926, 12.502], [-3.717, -0.965, 12.569], [-9.276, -6.506, 12.576], [-3.717, -6.5, 12.504], [-7.369, -4.608, 12.588], [-12.928, -4.624, 12.503], [-7.396, -10.176, 12.518], [-12.917, -10.126, 12.578], [-6.494, -1.826, 12.588], [-0.916, -1.852, 12.487], [-6.516, -7.386, 12.546], [-12.066, -7.37, 12.561], [-10.14, -3.722, 12.538], [-4.59, -3.741, 12.589], [-10.155, -9.263, 12.554], [-15.743, -9.266, 12.469], [-11.109, -5.549, 13.382], [-5.539, -5.575, 13.395], [-11.088, -11.091, 13.374], [-5.552, -11.109, 13.364], [-8.327, -2.756, 13.401], [-2.717, -2.799, 13.361], [-8.327, -8.35, 13.401], [-13.928, -8.321, 13.302], [-23.117, -14.585, 15.09], [-20.697, -13.379, 15.179], [-18.231, -12.098, 15.029], [-15.461, -12.887, 15.066], [-23.634, -11.49, 15.19], [-24.217, -17.755, 15.115], [-21.463, -18.576, 14.932], [-19.984, -16.194, 15.04], [-17.397, -14.945, 14.96], [-25.768, -15.562, 15.106], [-20.715, -10.458, 15.127], [-23.481, -20.475, 15.173], [-20.601, -21.316, 14.951], [-18.622, -19.312, 15.363], [-27.054, -18.595, 15.065], [-24.616, -13.186, 17.234], [-22.0, -12.402, 17.349], [-19.399, -11.503, 17.381], [-16.671, -11.02, 17.232], [-14.04, -10.179, 17.409], [-26.393, -17.018, 17.343], [-23.865, -16.086, 17.337], [-21.281, -15.346, 17.317], [-18.79, -14.298, 17.208], [-16.087, -14.114, 17.365], [-28.073, -20.548, 17.215], [-25.5, -19.739, 17.222], [-22.908, -18.964, 17.378], [-20.303, -18.239, 17.378], [-17.938, -17.013, 16.917], [-22.848, -14.24, 19.393], [-20.258, -13.5, 19.393], [-17.667, -12.76, 19.393], [-15.077, -12.02, 19.393], [-23.588, -11.28, 19.393], [-24.698, -17.941, 19.393], [-22.108, -17.201, 19.393], [-19.517, -16.461, 19.393], [-16.927, -15.721, 19.393], [-25.438, -14.98, 19.393], [-20.998, -10.54, 19.393], [-23.958, -20.901, 19.393], [-21.368, -20.161, 19.393], [-18.777, -19.421, 19.393], [-27.288, -18.681, 19.393], [-24.513, -13.13, 21.431], [-21.923, -12.39, 21.431], [-19.332, -11.65, 21.431], [-16.742, -10.91, 21.431], [-14.152, -10.17, 21.431], [-26.363, -16.831, 21.431], [-23.773, -16.091, 21.431], [-21.183, -15.35, 21.431], [-18.592, -14.61, 21.431], [-16.002, -13.87, 21.431], [-28.214, -20.531, 21.431], [-25.623, -19.791, 21.431], [-23.033, -19.051, 21.431], [-20.442, -18.311, 21.431], [-17.852, -17.571, 21.431]]}, "notes_on_the_results": {"warnings": ["The first layer's atoms have moved sideways against one another by 0.8 Å in rms, so that layer has turned or rearranged under the rest of the film, and the results are for that structure. In PET-MAD this placing takes 1.88 J/m² to part, against a median of 1.82 for all 16."]}, "run_times": ["search of a film's placings with PET-MAD (156 atoms): 125 s on 16 vCPUs (AMD EPYC).", "r²SCAN+rVV10 relaxation of a slab, 5 runs (60 to 156 atoms): 93 to 1,205 s each on 16 vCPUs (Intel Xeon)."]}